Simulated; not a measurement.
{"formula": "BaYAgSe2S", "space_group": "Cmcm", "property": "band gap under pressure", "method": {"name": "r²SCAN+rVV10, from cells of slightly less and more volume with the shape and atoms relaxed, at 0 K", "program": "dft", "known_error": "In our tests of r²SCAN on nine mostly stiff crystals without moments, the gap's dE/d ln V was on average 1.0 eV from the measured one and its dE/dP 7 meV per GPa, though a soft crystal's error per GPa can be many times that."}, "notes": ["The remaining notes are on the crystal's structure and ground state.", "r²SCAN+rVV10 puts Cu's and Ag's filled d levels too high, so such a compound's gap is typically 0.6 to 1.1 eV too narrow, and can close."], "caution": "Some of these results are doubtful; see the notes after them.", "structure": {"cell": {"a": 4.218, "b": 13.945, "c": 10.44}, "sites": [["Ag", "4c", 0, 0.4714, 0.25], ["Ba", "4c", 0, 0.7413, 0.25], ["Y", "4a", 0, 0, 0], ["Se", "8f", 0, 0.361, 0.0488], ["S", "4c", 0, 0.0733, 0.25]], "relaxed_in": "r²SCAN+rVV10", "starting_structure": "a calculated one from the Open Quantum Materials Database"}, "values": {"gap_slope_with_pressure_meV_per_GPa": -36.9, "gap_slope_with_log_volume_eV": 2.01, "least_direct_gap_slope_with_log_volume_eV": 0.58, "hydrostatic_bulk_modulus_GPa": 54.4}, "ground_state": {"method": "r²SCAN+rVV10", "program": "dft", "energy_above_hull_meV_per_atom": 0, "band_gap_eV": 1.66, "magnetic_order": "none"}, "notes_on_the_results": {"notes": ["With 2% less and more volume (steps of 0.02 in ln V), and the shape and atoms relaxed, the pressure changes by +1.14 and −1.04 GPa, which is a bulk modulus of 54.4 GPa. Each 1% of volume changes a by 0.30%, b by 0.42% and c by 0.28%.", "The r²SCAN+rVV10 gap changes by −41 meV when squeezed and by +39 meV when stretched, so dE/d ln V is 2.01 eV and dE/dP is −36.9 meV per GPa.", "The least direct gap changes by −14 meV when squeezed and by +10 meV when stretched, so its dE/d ln V is 0.58 eV and its dE/dP is −10.7 meV per GPa.", "A slope of under 1 eV in the volume is within the method's error, so even its sign is unsure."]}, "run_times": {"this_property": ["r²SCAN+rVV10 relaxation in a fixed cell, 6 runs (12 atoms, 144 k-points): from 12 s (1 step) to 26 s (5 steps) on 16 vCPUs (AMD EPYC), summing to 1.9 min.", "r²SCAN+rVV10 single point with band energies, 3 runs (12 atoms, 48 k-points, bands at 54 k-points): 10 to 11 s each on 16 vCPUs (AMD EPYC), summing to 32 s.", "Together these used 39 vCPU-minutes."]}}